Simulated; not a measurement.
{"material": "amorphous Si₉₂P₈ oxide", "family": "silicate glasses and oxynitrides", "design": {"base": "Si", "second": "P", "second_percent": 8, "third": null, "third_percent": 0, "fourth": null, "fourth_percent": 0, "nitrogen": 0}, "nominal_atomic_percent": {"O": 67.11, "P": 2.63, "Si": 30.26}, "method": "One cell of this glass, which learned potentials quenched from the melt and DFT then relaxed. One cell's values scatter about the glass's. Springs kept the hot anions from pairing. So fast a quench leaves more disorder than a real glass has, and the composition may really crystallise or unmix. VASP then calculated the cells in r²SCAN+rVV10 at one k-point, without spin. A cell counts as relaxed if no force is over 0.15 eV/Å. A learned potential proposes how the ions follow a strain or a field, and directions in which it slides are pinned. That can leave one cell's modulus a fifth too high. The moduli are Voigt's averages, an upper bound. Neighbours are counted within 1.32 times the cation's usual distance to its three nearest anions, and their means are over the cations. The mean bond length averages each kind of bond's median. The formation energy is from the elements' crystals and molecules, whose runs had their own cutoff and k-meshes, with no correction. The electrons' responses are plain r²SCAN's. The spectrum is of independent electrons on a finer mesh, with the empty bands raised by HSE06's shift. Tauc's line is fitted where α is 30,000 to 200,000 per cm, and no gap is given where it ends well below the cells' lowest transitions. The index is at 633 nm, from ε∞ in a finite field, with that spectrum's dispersion.", "check_against_measurements": {"summary": "Against measurements on dense films and bulk glasses of oxides and oxynitrides, this method's mean error, and its root-mean-square error in a change, were: density 1% low and 5% (45 cases); Young's modulus 18% low and 21% (29 cases); index 1% high and 3% (34 cases); dielectric constant κ 3% low and 37% (76 cases); Tauc gap 13% low and 23% (31 cases, and 1 with no value). Over amorphous materials of all sorts, they were 1% high and 2% for 50 bond lengths, and 1% high and 13% for 53 coordination numbers. No formation energy or thermal conductivity was compared.", "properties": {"density": {"bar": "met", "least_change_taken_as_resolved": "12%"}, "Young's modulus": {"bar": "missed, with an error in a change of 21% (23% among films), against a bar of 11% and 64% for predicting no change", "least_change_taken_as_resolved": "26%"}, "refractive index": {"bar": "missed, with an error in a change of 4.1% among films, against a bar of 3.5% and 19% for predicting no change", "least_change_taken_as_resolved": "7%"}, "dielectric constant κ": {"bar": "missed, with an error in a change of 37% (45% among films), against a bar of 15% and 90% for predicting no change", "least_change_taken_as_resolved": "57%"}, "Tauc gap": {"bar": "missed, with an error in a change of 23%, against a bar of 9% and 39% for predicting no change", "least_change_taken_as_resolved": "26%"}, "mean bond length": {"bar": "missed, with an error in a change of 2.7% among films, against a bar of 2% and 22% for predicting no change", "least_change_taken_as_resolved": "4%"}, "mean coordination number": {"bar": "missed, with an error in a change of 13% (15% among films), against a bar of 10% and 69% for predicting no change", "least_change_taken_as_resolved": "17%"}}}, "atoms_in_the_cell": {"O": 67, "P": 2, "Si": 31}, "density_g_per_cm3": 2.33, "youngs_modulus_gpa": 68.581, "mean_coordination": 3.97, "mean_bond_length_angstrom": 1.615, "formation_energy_ev_per_atom": -2.911, "static_dielectric_constant": 4.122, "refractive_index": 1.486, "tauc_gap_ev": 6.773, "bulk_modulus_gpa": 43.079, "shear_modulus_gpa": 27.773, "electronic_dielectric_constant": 2.185, "hse06_gap_between_levels_at_gamma_ev": 6.531, "failures": [], "structure_from_the_learned_potential": {"cubic_cell_side_angstrom": 11.299, "positions_angstrom": {"O": [[5.702, 2.137, 1.796], [0.727, 4.953, 4.805], [7.42, 10.482, 6.622], [6.694, 6.177, 10.173], [3.758, 7.736, 3.66], [8.369, 6.042, 1.042], [6.476, 1.865, 9.586], [4.017, 4.176, 10.427], [11.109, 0.442, 0.586], [5.256, 0.071, 5.297], [10.571, 10.252, 2.661], [8.628, 8.302, 2.25], [5.968, 4.888, 0.848], [1.856, 3.45, 0.392], [11.203, 9.468, 10.58], [4.191, 6.69, 10.949], [0.723, 9.279, 6.899], [2.148, 10.774, 11.017], [9.459, 1.331, 2.476], [3.405, 1.643, 10.436], [3.49, 5.131, 1.573], [8.195, 6.506, 8.138], [10.265, 3.683, 3.394], [6.593, 8.967, 0.556], [10.92, 8.372, 4.635], [3.366, 8.641, 1.116], [7.386, 0.31, 0.133], [10.286, 7.208, 6.866], [6.112, 8.06, 8.607], [1.832, 3.271, 9.101], [6.26, 7.709, 3.054], [5.737, 8.864, 5.31], [8.989, 1.77, 10.175], [4.812, 10.987, 0.316], [10.602, 3.957, 9.665], [0.236, 0.471, 9.391], [2.407, 3.224, 2.977], [5.787, 4.012, 3.664], [3.845, 10.225, 3.228], [7.838, 3.409, 2.325], [4.95, 10.02, 7.574], [3.032, 1.15, 4.285], [6.732, 10.374, 2.414], [1.204, 0.519, 7.018], [0.721, 1.237, 2.881], [3.726, 8.845, 9.676], [1.632, 7.514, 10.709], [1.521, 8.924, 2.903], [0.903, 5.164, 2.188], [3.889, 7.525, 7.365], [0.676, 10.702, 4.722], [0.676, 4.842, 7.426], [2.986, 1.004, 1.646], [10.461, 7.219, 9.502], [8.107, 4.125, 10.601], [10.09, 6.23, 3.106], [9.839, 0.086, 7.341], [10.986, 2.432, 7.69], [9.016, 9.026, 8.2], [5.191, 6.37, 5.279], [2.971, 10.254, 5.737], [10.016, 3.288, 0.824], [5.61, 5.624, 7.738], [7.926, 11.116, 9.136], [10.658, 7.373, 0.802], [3.131, 5.148, 6.421], [1.449, 7.015, 6.051]], "P": [[7.579, 1.036, 10.041], [6.305, 3.226, 2.561]], "Si": [[7.345, 5.319, 0.041], [5.873, 10.19, 6.238], [2.786, 3.125, 10.387], [8.553, 10.499, 7.777], [6.292, 10.594, 0.816], [3.119, 8.865, 2.697], [10.797, 0.476, 2.158], [11.171, 0.849, 7.874], [2.156, 4.253, 1.773], [9.457, 6.981, 1.808], [11.165, 5.039, 3.428], [0.035, 7.869, 10.72], [4.43, 6.125, 6.696], [3.818, 11.088, 4.611], [9.404, 2.927, 2.274], [6.646, 6.539, 8.615], [0.389, 3.655, 8.479], [3.383, 0.439, 0.203], [0.556, 10.928, 10.715], [0.169, 7.968, 6.113], [4.444, 5.233, 0.274], [1.435, 10.52, 6.13], [5.244, 7.668, 4.329], [7.083, 8.767, 2.138], [9.47, 3.287, 10.601], [9.479, 7.486, 8.227], [2.285, 1.627, 2.941], [4.617, 8.625, 8.331], [1.528, 5.413, 6.163], [3.193, 7.961, 10.944], [0.256, 9.527, 3.704]]}}, "structure_relaxed_by_dft": {"cubic_cell_side_angstrom": 11.262, "positions_angstrom": {"O": [[5.849, 2.024, 1.688], [0.744, 4.941, 4.812], [7.452, 10.362, 6.524], [6.704, 6.223, 10.175], [3.732, 7.673, 3.64], [8.326, 6.017, 1.096], [6.408, 1.964, 9.796], [4.008, 4.137, 10.381], [11.04, 0.489, 0.551], [5.293, 0.053, 5.216], [10.547, 10.222, 2.619], [8.615, 8.281, 2.276], [5.932, 4.87, 0.839], [1.845, 3.422, 0.386], [11.147, 9.434, 10.595], [4.18, 6.657, 10.823], [0.74, 9.295, 6.876], [2.127, 10.72, 11.044], [9.404, 1.321, 2.49], [3.373, 1.603, 10.368], [3.441, 5.166, 1.526], [8.161, 6.517, 8.109], [10.241, 3.65, 3.445], [6.565, 8.869, 0.55], [10.903, 8.358, 4.609], [3.392, 8.577, 1.088], [7.427, 0.165, 0.055], [10.22, 7.287, 6.861], [6.082, 8.061, 8.582], [1.822, 3.255, 9.053], [6.24, 7.627, 3.035], [5.709, 8.79, 5.277], [8.953, 1.77, 10.171], [4.811, 10.921, 0.287], [10.583, 3.942, 9.685], [0.278, 0.436, 9.329], [2.41, 3.235, 2.967], [5.556, 3.862, 3.566], [3.844, 10.169, 3.184], [7.791, 3.438, 2.482], [4.963, 10.017, 7.516], [3.041, 1.142, 4.261], [6.704, 10.31, 2.392], [1.229, 0.57, 6.946], [0.733, 1.242, 2.835], [3.685, 8.846, 9.607], [1.62, 7.475, 10.664], [1.517, 8.882, 2.842], [0.867, 5.139, 2.182], [3.887, 7.519, 7.306], [0.716, 10.675, 4.668], [0.634, 4.859, 7.432], [3.046, 1.038, 1.642], [10.415, 7.189, 9.494], [8.082, 4.142, 10.571], [10.044, 6.202, 3.151], [9.839, 0.064, 7.289], [10.922, 2.431, 7.683], [8.954, 9.056, 8.315], [5.176, 6.291, 5.262], [2.999, 10.213, 5.699], [9.936, 3.305, 0.882], [5.586, 5.608, 7.753], [7.773, 0.023, 8.923], [10.633, 7.318, 0.833], [3.111, 5.125, 6.444], [1.434, 7.008, 6.066]], "P": [[7.528, 1.075, 10.034], [6.264, 3.134, 2.535]], "Si": [[7.316, 5.321, 0.063], [5.886, 10.131, 6.169], [2.774, 3.092, 10.339], [8.521, 10.491, 7.733], [6.283, 10.506, 0.787], [3.118, 8.806, 2.661], [10.751, 0.491, 2.13], [11.158, 0.848, 7.824], [2.135, 4.252, 1.756], [9.43, 6.948, 1.845], [11.126, 5.015, 3.452], [0.027, 7.834, 10.711], [4.419, 6.091, 6.69], [3.837, 11.042, 4.561], [9.344, 2.921, 2.336], [6.621, 6.543, 8.61], [0.371, 3.651, 8.468], [3.386, 0.425, 0.203], [0.547, 10.892, 10.687], [0.171, 7.983, 6.102], [4.422, 5.221, 0.243], [1.467, 10.514, 6.084], [5.22, 7.586, 4.305], [7.059, 8.699, 2.135], [9.432, 3.287, 10.606], [9.428, 7.512, 8.24], [2.295, 1.638, 2.921], [4.596, 8.629, 8.275], [1.515, 5.407, 6.178], [3.183, 7.931, 10.87], [0.271, 9.5, 3.66]]}}, "run_times": ["melt and quench on the learned potential PET-MAD-S 1.6 (with VASP's single points, to correct its pressure), 6 runs (100 to 101 atoms): 3,804 to 4,743 s each on 4 vCPUs (AMD EPYC, Intel Xeon).", "r²SCAN+rVV10 relaxation in VASP, 6 runs (100 to 101 atoms): 264 to 509 s each on 16 vCPUs (AMD EPYC, Intel Xeon).", "r²SCAN response to a field in VASP, 4 runs (100 to 101 atoms): 1,006 to 1,829 s each on 16 vCPUs (AMD EPYC, Intel Xeon).", "r²SCAN response to a field in VASP (again, by damped steps, as the Born charges had missed their sum rule), 3 runs (100 to 101 atoms): 1,670 to 2,924 s each on 16 vCPUs (AMD EPYC).", "r²SCAN+rVV10 force constants in VASP, 4 runs (100 to 101 atoms): 435 to 717 s each on 16 vCPUs (AMD EPYC, Intel Xeon).", "r²SCAN+rVV10 elastic constants in VASP, 6 runs (100 to 101 atoms): 817 to 1,440 s each on 16 vCPUs (AMD EPYC).", "HSE06 levels in VASP, 4 runs (100 to 101 atoms): 117 to 159 s each on 16 vCPUs (AMD EPYC).", "r²SCAN optical spectrum in VASP, 4 runs (100 to 101 atoms): 419 to 1,061 s each on 16 vCPUs (AMD EPYC, Intel Xeon)."]}